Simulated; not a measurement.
{"series": "recombinative desorption, as the reaction changes (crystal: Si; face: (001)-2×1; cover of the other sites: H; site: two neighbouring top atoms that aren't dimerised, of which only the first reacts; site's atoms: Si and Ge)", "what_changes": "the reaction", "about": "These values are gathered from the members' own records, and the series may have further members that aren't given here. A pair of members is compared in the methods that have both. The methods disagree on it if two put it in opposite orders, each by more than any stated margin, and it's otherwise too close to tell if one is within that margin. Signs are counted likewise. A percentage is null where the mean size is within the margin. Agreement between methods doesn't show that they're right.", "quantities": [{"quantity": "the barrier from the lowest earlier minimum on the surface to the saddle, in eV", "methods_and_checks": ["Plane-wave PAW DFT on slabs in the DFT code, with no zero-point terms. A learned potential proposed the structures, r²SCAN+rVV10 converged them, and any other method is a single point on those. This sort of step missed our check against measurements. Against 6 measured barriers to the desorption of H₂ from Si, Ge and diamond, and of HCl and HBr from Ge, with zero-point terms added and the lowest of our mechanisms for each, r²SCAN+rVV10 was off by 0.33 eV on average (15% of their mean size), and too high in 4. On the same structures the error was 0.34 eV (15%) in HSE06-D3(BJ), 0.43 eV (19%) in rev-vdW-DF2, 0.49 eV (21%) in RPBE. Of 8 differences over 0.3 eV between those cases, r²SCAN+rVV10 had the right sign in 8, and was off by 0.63 eV (39%) on average. Most of the references rest on desorption peaks with an assumed prefactor, and are uncertain by about 15%. The largest misses, on diamond, are each for one mechanism. RPBE has no dispersion term, so can put a state that dispersion binds, as it does a large adsorbed molecule, far too high. The methods' agreement is therefore also counted without it. A value “on a cluster” is a hybrid's on the slab, corrected to the named method on a cluster that is cut from it, and so isn't independent of that hybrid's."], "members": [{"member": "Cl* + H* → HCl(g), with both atoms from the first of two neighbouring top atoms that aren't dimerised (SiH–Cl and GeH–H)", "r²SCAN+rVV10": 2.68, "CCSD(T) on a cluster": 2.96, "HSE06-D3(BJ)": 2.69, "rev-vdW-DF2": 2.43, "RPBE": 2.32, "ωB97M-V": 2.96}, {"member": "H* + H* → H₂(g), with both atoms from the first of two neighbouring top atoms that aren't dimerised (SiH–H and GeH–H)", "note": "Its own record lists a doubt.", "r²SCAN+rVV10": 1.96, "CCSD(T) on a cluster": 2.12, "HSE06-D3(BJ)": 1.98, "rev-vdW-DF2": 1.85, "RPBE": 1.89, "ωB97M-V": 2.05}], "agreement": {"margin": 0.03, "all methods but CCSD(T) on a cluster and RPBE": {"on_each_member's_sign": {"agree": 2, "disagree": 0}, "on_each_pair's_order": {"agree": 1, "disagree": 0}}, "all methods": {"on_each_member's_sign": {"agree": 2, "disagree": 0}, "on_each_pair's_order": {"agree": 1, "disagree": 0}}, "HSE06-D3(BJ) against r²SCAN+rVV10": {"on_each_member's_sign": {"agree": 2, "disagree": 0}, "on_each_pair's_order": {"agree": 1, "disagree": 0}, "mean_difference": 0.015, "mean_absolute_difference_as_percent_of_the_mean_size": 0.6, "mean_absolute_difference_in_changes_between_members_as_percent_of_their_mean_size": 1.4}, "rev-vdW-DF2 against r²SCAN+rVV10": {"on_each_member's_sign": {"agree": 2, "disagree": 0}, "on_each_pair's_order": {"agree": 1, "disagree": 0}, "mean_difference": -0.18, "mean_absolute_difference_as_percent_of_the_mean_size": 7.8, "mean_absolute_difference_in_changes_between_members_as_percent_of_their_mean_size": 19.4}, "ωB97M-V against r²SCAN+rVV10": {"on_each_member's_sign": {"agree": 2, "disagree": 0}, "on_each_pair's_order": {"agree": 1, "disagree": 0}, "mean_difference": 0.185, "mean_absolute_difference_as_percent_of_the_mean_size": 8.0, "mean_absolute_difference_in_changes_between_members_as_percent_of_their_mean_size": 26.4}, "CCSD(T) on a cluster against r²SCAN+rVV10": {"on_each_member's_sign": {"agree": 2, "disagree": 0}, "on_each_pair's_order": {"agree": 1, "disagree": 0}, "mean_difference": 0.22, "mean_absolute_difference_as_percent_of_the_mean_size": 9.5, "mean_absolute_difference_in_changes_between_members_as_percent_of_their_mean_size": 16.7}, "RPBE against r²SCAN+rVV10": {"on_each_member's_sign": {"agree": 2, "disagree": 0}, "on_each_pair's_order": {"agree": 1, "disagree": 0}, "mean_difference": -0.215, "mean_absolute_difference_as_percent_of_the_mean_size": 9.3, "mean_absolute_difference_in_changes_between_members_as_percent_of_their_mean_size": 40.3}}}, {"quantity": "the largest rise on the whole way from the reactants to the products, any desorption included, in eV", "methods_and_checks": ["Plane-wave PAW DFT on slabs in the DFT code, with no zero-point terms. A learned potential proposed the structures, r²SCAN+rVV10 converged them, and any other method is a single point on those. This sort of step missed our check against measurements. Against 6 measured barriers to the desorption of H₂ from Si, Ge and diamond, and of HCl and HBr from Ge, with zero-point terms added and the lowest of our mechanisms for each, r²SCAN+rVV10 was off by 0.33 eV on average (15% of their mean size), and too high in 4. On the same structures the error was 0.34 eV (15%) in HSE06-D3(BJ), 0.43 eV (19%) in rev-vdW-DF2, 0.49 eV (21%) in RPBE. Of 8 differences over 0.3 eV between those cases, r²SCAN+rVV10 had the right sign in 8, and was off by 0.63 eV (39%) on average. Most of the references rest on desorption peaks with an assumed prefactor, and are uncertain by about 15%. The largest misses, on diamond, are each for one mechanism. RPBE has no dispersion term, so can put a state that dispersion binds, as it does a large adsorbed molecule, far too high. The methods' agreement is therefore also counted without it. A value “on a cluster” is a hybrid's on the slab, corrected to the named method on a cluster that is cut from it, and so isn't independent of that hybrid's."], "members": [{"member": "Cl* + H* → HCl(g), with both atoms from the first of two neighbouring top atoms that aren't dimerised (SiH–Cl and GeH–H)", "r²SCAN+rVV10": 2.68, "CCSD(T) on a cluster": 2.96, "HSE06-D3(BJ)": 2.69, "rev-vdW-DF2": 2.43, "RPBE": 2.32, "ωB97M-V": 2.96}, {"member": "H* + H* → H₂(g), with both atoms from the first of two neighbouring top atoms that aren't dimerised (SiH–H and GeH–H)", "note": "Its own record lists a doubt.", "r²SCAN+rVV10": 1.96, "CCSD(T) on a cluster": 2.12, "HSE06-D3(BJ)": 1.98, "rev-vdW-DF2": 1.85, "RPBE": 1.89, "ωB97M-V": 2.05}], "agreement": {"margin": 0.03, "all methods but CCSD(T) on a cluster and RPBE": {"on_each_member's_sign": {"agree": 2, "disagree": 0}, "on_each_pair's_order": {"agree": 1, "disagree": 0}}, "all methods": {"on_each_member's_sign": {"agree": 2, "disagree": 0}, "on_each_pair's_order": {"agree": 1, "disagree": 0}}, "HSE06-D3(BJ) against r²SCAN+rVV10": {"on_each_member's_sign": {"agree": 2, "disagree": 0}, "on_each_pair's_order": {"agree": 1, "disagree": 0}, "mean_difference": 0.015, "mean_absolute_difference_as_percent_of_the_mean_size": 0.6, "mean_absolute_difference_in_changes_between_members_as_percent_of_their_mean_size": 1.4}, "rev-vdW-DF2 against r²SCAN+rVV10": {"on_each_member's_sign": {"agree": 2, "disagree": 0}, "on_each_pair's_order": {"agree": 1, "disagree": 0}, "mean_difference": -0.18, "mean_absolute_difference_as_percent_of_the_mean_size": 7.8, "mean_absolute_difference_in_changes_between_members_as_percent_of_their_mean_size": 19.4}, "ωB97M-V against r²SCAN+rVV10": {"on_each_member's_sign": {"agree": 2, "disagree": 0}, "on_each_pair's_order": {"agree": 1, "disagree": 0}, "mean_difference": 0.185, "mean_absolute_difference_as_percent_of_the_mean_size": 8.0, "mean_absolute_difference_in_changes_between_members_as_percent_of_their_mean_size": 26.4}, "CCSD(T) on a cluster against r²SCAN+rVV10": {"on_each_member's_sign": {"agree": 2, "disagree": 0}, "on_each_pair's_order": {"agree": 1, "disagree": 0}, "mean_difference": 0.22, "mean_absolute_difference_as_percent_of_the_mean_size": 9.5, "mean_absolute_difference_in_changes_between_members_as_percent_of_their_mean_size": 16.7}, "RPBE against r²SCAN+rVV10": {"on_each_member's_sign": {"agree": 2, "disagree": 0}, "on_each_pair's_order": {"agree": 1, "disagree": 0}, "mean_difference": -0.215, "mean_absolute_difference_as_percent_of_the_mean_size": 9.3, "mean_absolute_difference_in_changes_between_members_as_percent_of_their_mean_size": 40.3}}}, {"quantity": "the reaction energy, in eV", "methods_and_checks": ["Plane-wave PAW DFT on slabs in the DFT code, with no zero-point terms. A learned potential proposed the structures, r²SCAN+rVV10 converged them, and any other method is a single point on those. This sort of step missed our check against measurements. Against 6 measured barriers to the desorption of H₂ from Si, Ge and diamond, and of HCl and HBr from Ge, with zero-point terms added and the lowest of our mechanisms for each, r²SCAN+rVV10 was off by 0.33 eV on average (15% of their mean size), and too high in 4. On the same structures the error was 0.34 eV (15%) in HSE06-D3(BJ), 0.43 eV (19%) in rev-vdW-DF2, 0.49 eV (21%) in RPBE. Of 8 differences over 0.3 eV between those cases, r²SCAN+rVV10 had the right sign in 8, and was off by 0.63 eV (39%) on average. Most of the references rest on desorption peaks with an assumed prefactor, and are uncertain by about 15%. The largest misses, on diamond, are each for one mechanism. RPBE has no dispersion term, so can put a state that dispersion binds, as it does a large adsorbed molecule, far too high. The methods' agreement is therefore also counted without it. A value “on a cluster” is a hybrid's on the slab, corrected to the named method on a cluster that is cut from it, and so isn't independent of that hybrid's."], "members": [{"member": "Cl* + H* → HCl(g), with both atoms from the first of two neighbouring top atoms that aren't dimerised (SiH–Cl and GeH–H)", "r²SCAN+rVV10": 2.35, "CCSD(T) on a cluster": 2.5, "HSE06-D3(BJ)": 2.33, "rev-vdW-DF2": 2.1, "RPBE": 1.7, "ωB97M-V": 2.5}, {"member": "H* + H* → H₂(g), with both atoms from the first of two neighbouring top atoms that aren't dimerised (SiH–H and GeH–H)", "note": "Its own record lists a doubt.", "r²SCAN+rVV10": 1.62, "CCSD(T) on a cluster": 1.84, "HSE06-D3(BJ)": 1.63, "rev-vdW-DF2": 1.38, "RPBE": 1.2, "ωB97M-V": 1.82}], "agreement": {"margin": 0.03, "all methods but CCSD(T) on a cluster and RPBE": {"on_each_member's_sign": {"agree": 2, "disagree": 0}, "on_each_pair's_order": {"agree": 1, "disagree": 0}}, "all methods": {"on_each_member's_sign": {"agree": 2, "disagree": 0}, "on_each_pair's_order": {"agree": 1, "disagree": 0}}, "HSE06-D3(BJ) against r²SCAN+rVV10": {"on_each_member's_sign": {"agree": 2, "disagree": 0}, "on_each_pair's_order": {"agree": 1, "disagree": 0}, "mean_difference": -0.005, "mean_absolute_difference_as_percent_of_the_mean_size": 0.8, "mean_absolute_difference_in_changes_between_members_as_percent_of_their_mean_size": 4.1}, "rev-vdW-DF2 against r²SCAN+rVV10": {"on_each_member's_sign": {"agree": 2, "disagree": 0}, "on_each_pair's_order": {"agree": 1, "disagree": 0}, "mean_difference": -0.245, "mean_absolute_difference_as_percent_of_the_mean_size": 12.3, "mean_absolute_difference_in_changes_between_members_as_percent_of_their_mean_size": 1.4}, "ωB97M-V against r²SCAN+rVV10": {"on_each_member's_sign": {"agree": 2, "disagree": 0}, "on_each_pair's_order": {"agree": 1, "disagree": 0}, "mean_difference": 0.175, "mean_absolute_difference_as_percent_of_the_mean_size": 8.8, "mean_absolute_difference_in_changes_between_members_as_percent_of_their_mean_size": 6.8}, "CCSD(T) on a cluster against r²SCAN+rVV10": {"on_each_member's_sign": {"agree": 2, "disagree": 0}, "on_each_pair's_order": {"agree": 1, "disagree": 0}, "mean_difference": 0.185, "mean_absolute_difference_as_percent_of_the_mean_size": 9.3, "mean_absolute_difference_in_changes_between_members_as_percent_of_their_mean_size": 9.6}, "RPBE against r²SCAN+rVV10": {"on_each_member's_sign": {"agree": 2, "disagree": 0}, "on_each_pair's_order": {"agree": 1, "disagree": 0}, "mean_difference": -0.535, "mean_absolute_difference_as_percent_of_the_mean_size": 27.0, "mean_absolute_difference_in_changes_between_members_as_percent_of_their_mean_size": 31.5}}}]}